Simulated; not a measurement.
{"formula": "Ba4AsPBr2", "space_group": "P2/m", "property": "band gap", "method": {"name": "HSE06, without phonons or spin–orbit coupling, but for the values that name the coupling", "program": "dft", "known_error": "In our tests on 150 semiconductors to which it gave 1 to 4 eV, HSE06 missed the measured gap by 0.3 eV on average, and was up to about 1 eV too narrow in ionic ones."}, "notes": ["Coordinates of k are in the reciprocal axes of the conventional cell."], "values": {"band_gap_eV": 1.76, "gap_type": "direct", "valence_top_at": "Γ", "conduction_bottom_at": "Γ", "least_direct_gap_eV": 1.76, "band_gap_with_spin_orbit_eV": 1.74}, "structure": {"cell": {"a": 8.172, "b": 4.717, "c": 8.235, "beta": 109.32}, "sites": [["Ba", "2m", 0.2642, 0, 0.783], ["Ba", "2n", 0.2429, 0.5, 0.2185], ["As", "1a", 0, 0, 0], ["P", "1e", 0.5, 0.5, 0], ["Br", "1f", 0, 0.5, 0.5], ["Br", "1g", 0.5, 0, 0.5]], "relaxed_in": "r²SCAN+rVV10", "starting_structure": "a calculated one from the Alexandria database"}, "ground_state": {"method": "r²SCAN+rVV10", "program": "dft", "energy_above_hull_meV_per_atom": 1, "band_gap_eV": 1.33, "magnetic_order": "none"}, "notes_on_the_results": {"notes": ["The conduction bands are as low at the zone-boundary point k = (0.5, 0.5, −0.5), to within 0.01 eV.", "The gap with spin–orbit coupling is HSE06's, less the 0.02 eV that the coupling takes from the gap in r²SCAN on this structure."]}, "run_times": {"this_property": ["HSE06 single point with band energies (8 atoms, 54 k-points, bands at 7 k-points): 11 s on 16 vCPUs (AMD EPYC).", "r²SCAN single point, 2 runs (8 atoms): 9 s (32 k-points) and 15 s (120 k-points) on 4 vCPUs (Intel Xeon).", "r²SCAN single point with band energies, 2 runs (8 atoms, 32 k-points): 25 s (bands at 88 k-points) and 36 s (bands at 20 k-points) on 4 vCPUs (Intel Xeon).", "r²SCAN+SOC single point with band energies (8 atoms, 32 k-points, with a search for the band edges over many further k-points): 12 s on 16 vCPUs (AMD EPYC).", "Together these used 12 vCPU-minutes.", "Of these, the runs added for a study of the band edges with spin–orbit coupling (methods run: r²SCAN, r²SCAN+SOC) used 8.9 vCPU-minutes.", "A calculation may also rest on runs that weren't added for it."]}}